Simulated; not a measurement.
{"formula": "Ba2AgAu4Si3", "space_group": "P-4m2", "property": "plasma frequency and Fermi velocity", "method": {"name": "r²SCAN", "program": "The DFT code and BoltzTraP2 26.3.1", "known_error": "In our tests on 28 metals, its plasma frequencies missed the measured ones by 13% in the median and were mostly too high, most of all in the magnets Fe and FeSn, at 1.7 and 2.6 times the measured."}, "notes": ["BoltzTraP2 interpolated the bands from 600 irreducible k-points. The sums over the Fermi surface are at 300 K, without spin–orbit coupling. The plasma frequency is Drude's, unscreened. All electrons are taken to have one mean free path λ, which isn't calculated. Correlations that make electrons heavier are left out."], "values": {"plasma_frequency_eV": 4.28, "rms_fermi_velocity_1e5_m_per_s": 6.24, "resistivity_times_mean_free_path_1e-16_ohm_m2": 17.9, "lowest_plasma_frequency_eV": 3.27, "highest_plasma_frequency_eV": 4.71, "resistivity_times_mean_free_path_along_best_axis_1e-16_ohm_m2": 14.4, "resistivity_times_mean_free_path_along_worst_axis_1e-16_ohm_m2": 35.3}, "structure": {"cell": {"a": 4.6, "c": 10.38}, "sites": [["Ba", "2g", 0, 0.5, 0.2488], ["Ag", "1a", 0, 0, 0], ["Au", "1c", 0.5, 0.5, 0.5], ["Au", "1d", 0, 0, 0.5], ["Au", "2g", 0, 0.5, 0.8626], ["Si", "1b", 0.5, 0.5, 0], ["Si", "2g", 0, 0.5, 0.6206]], "relaxed_in": "r²SCAN", "starting_structure": "a calculated one from the Alexandria database"}, "ground_state": {"method": "r²SCAN", "program": "dft", "energy_above_hull_meV_per_atom": 67, "magnetic_order": "none"}, "notes_on_the_results": {"notes": ["The plasma frequency is 4.71 eV in the ab plane and 3.27 along c, with a root mean square of 4.28. On their own k-mesh, these sums have 0.40 states per eV and atom at the Fermi level.", "The resistivity times λ is 14.4 × 10⁻¹⁶ Ω m² in the ab plane and 35.3 along c, with a harmonic mean of 17.9."]}, "run_times": {"this_property": ["r²SCAN single point with band energies (10 atoms, 196 k-points, bands at 42 k-points): 26 s on 4 vCPUs (AMD EPYC).", "r²SCAN single point with band energies, 6 runs (10 atoms, 196 k-points): from 14 s (bands at 105 k-points) to 35 s (bands at 320 k-points) on 16 vCPUs (AMD EPYC), summing to 2.6 min.", "BoltzTraP2, band interpolation and Boltzmann transport, 4 runs (10 atoms, 6 bands): from 5 s (42 irreducible k-points) to 9 s (600 irreducible k-points) on 4 vCPUs (AMD EPYC), summing to 27 s.", "Together these used 45 vCPU-minutes."]}}